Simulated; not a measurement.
{"formula": "Y2Sc6O", "space_group": "I4/mmm", "property": "Bader charges", "method": {"name": "r²SCAN, with Bader's analysis of the density", "program": "our DFT code", "known_error": "In our tests on over 100 crystals, our DFT code's and VASP's mean charges of an element differed by 0.01 e in the median, and by about 0.3 e at most, in perchlorates, where our DFT code's match a calculation with all the electrons."}, "notes": ["Sites are numbered by element in the order of the structure's list, and are given only where an element's atoms differ by 0.05 e or more.", "A Bader charge is not an oxidation state: in a salt it's usually smaller, and in an alloy it also counts how the atoms share the space.", "Our own script averages the atoms' charges, and gives any maximum of the density on a bond between two like atoms of a non-metal or metalloid to those atoms.", "Electrons between the atoms, as in an electride, count as an atom's unless the density has a maximum there.", "The remaining notes are on the crystal's structure and ground state.", "r²SCAN can give a metal moments that are too large, or that the real one lacks, and can choose the wrong order."], "caution": "The crystal's structure or ground state is in some doubt; see the notes after the results.", "structure": {"cell": {"a": 7.313, "c": 8.018}, "sites": [["Y", "4d", 0, 0.5, 0.25], ["Sc", "4e", 0, 0, 0.2865], ["Sc", "8h", 0.2158, 0.2158, 0], ["O", "2a", 0, 0, 0]], "relaxed_in": "r²SCAN", "starting_structure": "a calculated one from the Alexandria database"}, "values": {"mean_charges_e": {"Y": 0.31, "Sc": 0.17, "O": -1.61}, "charges_of_unlike_sites_e": {"Sc1": 0.24, "Sc2": 0.13}, "mean_basin_volumes_Å3": {"Y": 27.1, "Sc": 24.6, "O": 12.7}}, "ground_state": {"method": "r²SCAN", "program": "our DFT code", "energy_above_hull_meV_per_atom": 112, "magnetic_order": "antiferromagnetic", "kind_of_order_is_decided_in_this_method": false}, "notes_on_the_results": {"notes": ["The remaining notes are on the crystal's structure and ground state.", "The crystal's relaxation began in space group Fm-3m with 9 atoms in the primitive cell, and didn't keep that symmetry.", "The magnetic order is undecided, since a start with parallel spins from this structure ends lower.", "Against the structure on which the magnetic orders were first compared, the lowest one's relaxation strains the crystal by up to 16.7% and shifts atoms by up to 0.46 Å.", "Relaxed from the crystal's structure, a start with parallel spins ends as low or lower, so the magnetic order is in doubt."]}, "run_times": {"this_property": ["Our DFT code, r²SCAN single point with Bader charges (18 atoms, 256 k-points, spin-polarised): 58 s on 16 vCPUs (AMD EPYC)."]}}